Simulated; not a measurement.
{"material": "amorphous La₅₆Sr₁₉Zr₁₇Ti₈ oxide", "nominal_atomic_percent": {"La": 22.13, "O": 60.47, "Sr": 7.51, "Ti": 3.16, "Zr": 6.72}, "how_its_cells_were_made": "The learned potential PET-MAD-S 1.6 cooled 6 melts of about 100 atoms (starting temperature 3400 to 4200 K) at 75 to 93 K/ps, with its pressure corrected to DFT's, to 45% of their starting temperature, and then to 300 K in a few ps. VASP, in r²SCAN+rVV10 without spin, then relaxed each glass's atoms and volume at 0 K. Springs kept the hot anions from pairing. So fast a quench leaves more disorder than a real glass has, and the composition may really crystallise or unmix.", "cell": "Number 3 of 6. One cell's values scatter about the glass's.", "atoms_in_the_cell": {"La": 22, "O": 59, "Sr": 8, "Ti": 3, "Zr": 6}, "structure": {"method": "A learned potential's quench, last relaxed in r²SCAN+rVV10 by our DFT code.", "cubic_cell_side_angstrom": 11.626, "positions_angstrom": {"La": [[10.52, 1.81, 8.82], [3.56, 3.26, 3.27], [4.6, 6.64, 3.18], [11.02, 8.04, 9.22], [8.93, 9.8, 6.82], [9.36, 5.89, 3.09], [5.71, 8.53, 7.36], [4.12, 11.21, 9.41], [1.96, 6.67, 5.71], [5.1, 4.82, 6.82], [5.95, 8.33, 0.09], [1.42, 10.16, 7.12], [9.76, 6.41, 6.51], [11.45, 9.07, 3.94], [6.47, 2.31, 10.22], [3.87, 10.26, 4.5], [3.03, 7.68, 9.85], [7.54, 8.93, 3.51], [9.82, 0.81, 4.68], [1.18, 6.21, 1.67], [0.24, 3.8, 4.75], [9.86, 2.33, 1.28]], "O": [[1.8, 8.04, 0.28], [6.31, 4.56, 11.1], [11.44, 6.52, 4.21], [9.99, 9.4, 10.89], [8.31, 2.62, 8.52], [3.25, 11.19, 2.36], [0.88, 5.14, 10.52], [11.18, 2.07, 3.32], [2.83, 4.63, 7.07], [7.73, 1.85, 5.64], [8.62, 7.99, 8.12], [6.6, 10.51, 8.21], [4.89, 6.4, 0.62], [3.43, 11.46, 6.45], [9.78, 8.17, 2.31], [2.54, 7.79, 2.91], [1.14, 9.56, 9.29], [1.47, 6.9, 8.25], [8.51, 1.25, 2.88], [5.52, 4.55, 2.36], [10.01, 11.2, 8.3], [5.54, 0.25, 11.22], [1.0, 10.13, 2.11], [3.49, 5.12, 9.86], [1.95, 2.11, 4.5], [4.29, 2.8, 11.49], [2.1, 8.98, 5.34], [4.95, 8.91, 2.4], [0.37, 11.3, 4.52], [4.96, 1.68, 8.5], [5.3, 1.48, 2.37], [3.95, 9.48, 11.34], [10.8, 7.07, 11.61], [8.5, 7.49, 4.96], [7.0, 6.76, 2.47], [10.06, 5.68, 9.13], [3.68, 9.18, 8.09], [4.56, 6.76, 5.63], [10.9, 4.71, 1.5], [2.63, 0.43, 10.97], [2.28, 5.1, 3.93], [2.83, 4.72, 1.06], [10.4, 2.42, 6.54], [7.49, 5.03, 7.1], [1.15, 2.77, 8.64], [0.18, 5.06, 6.77], [9.3, 10.18, 4.49], [5.61, 7.51, 9.43], [2.41, 1.96, 1.78], [6.09, 9.94, 5.23], [10.61, 3.1, 10.77], [8.29, 1.19, 11.32], [9.32, 4.42, 4.96], [8.11, 6.8, 0.04], [11.05, 8.66, 6.65], [7.84, 9.46, 0.88], [4.96, 3.15, 5.38], [8.12, 4.23, 1.75], [0.08, 0.91, 1.02]], "Sr": [[6.9, 2.9, 3.57], [7.59, 6.03, 9.38], [1.58, 2.74, 11.26], [2.88, 2.15, 6.82], [0.51, 10.57, 11.39], [5.93, 0.62, 6.58], [7.1, 0.07, 1.49], [8.22, 10.78, 10.05]], "Ti": [[6.77, 5.3, 1.2], [9.33, 8.19, 0.52], [4.22, 4.71, 11.45]], "Zr": [[10.63, 5.11, 10.98], [8.55, 3.3, 6.63], [3.99, 0.94, 0.87], [1.36, 4.82, 8.45], [1.1, 0.68, 2.8], [2.88, 9.24, 1.52]]}}, "density": {"method": "The volume that VASP's r²SCAN+rVV10 gave after the learned potential's quench.", "known_error": "It was 4% from the measured density (root mean square) in 45 oxide glasses and dense films.", "g_per_cm3": 5.7}, "thermal_conductivity": {"method": "Calculated by the harmonic theory of Allen and Feldman, in r²SCAN+rVV10 without spin, by our plane-wave PAW DFT code. That relaxed the cell's atoms again at its volume, to 0.003 eV/Å, and found its force constants by perturbation theory, at 500 eV and Γ. They were interpolated to 4×4×4 wavevectors, with the long-ranged forces of the Born charges. A mode's diffusivity sums its couplings to the others by the heat flux, and we gave that sum's delta function a Gaussian's standard deviation of 0.86 meV, which is four spacings of the lower half of the modes. The modes have Bose–Einstein statistics, and the structure is frozen at every temperature. Anharmonicity, the long free paths of sound waves, any electrons' heat and a film's interfaces are left out.", "known_error": "It usually reads low, and it failed its check on films. For about 55 bulk oxide glasses at room temperature, it gave a median 0.8 of the measured value, and 0.65 to 1.1 for eight in ten. About a quarter of those were measured as diffusivities, which we multiplied by our own heat capacities. For 19 oxide and nitride films the median was 0.8 too, but that range was 0.5 to 1.6, and it predicted the changes between one laboratory's films no better than assuming none. In–Zn and In–Ga–Zn oxides read 0.45 to 0.75, and no oxide of Hf or Zr could be checked. Other temperatures are nearly unchecked, and the cold values can be much lower still, as Si₃N₄'s was at 100 K.", "cautions": ["Some of these results are doubtful; see the notes after them."], "at_300_k_w_per_m_k": 0.782, "along_x_y_and_z_at_300_k_w_per_m_k": [0.762, 0.819, 0.764], "by_temperature_w_per_m_k": {"100 K": 0.449, "150 K": 0.589, "200 K": 0.681, "250 K": 0.741, "300 K": 0.782, "400 K": 0.83, "500 K": 0.855, "600 K": 0.869}, "notes_on_the_results": {"cautions": ["In this cell, some interpolated modes away from Γ are imaginary, and are left out."]}}, "dielectric_response": {"method": "Perturbation theory in r²SCAN+rVV10 by our DFT code, on a shifted 2×2×2 mesh, with the ions' part from the harmonic modes at Γ. One soft mode can dominate that part in a cell.", "known_error": "These weren't themselves checked against measurements. In 356 oxide cells both constants were a median 2% above those of a method in VASP, whose static constant erred by about 25% against measured oxides. That one was 1.6 to 1.8 times too high for five of nine films with much La or Zr, and only 0.4 to 0.6 of the four highest measured constants, those of Nb₂O₅, SrTa₂O₆, LaLuO₃ and a bismuth borate.", "electronic_dielectric_constant": 4.23, "static_dielectric_constant": 25.5, "mean_born_charges_e": {"La": 4.04, "O": -2.56, "Sr": 2.53, "Ti": 4.36, "Zr": 4.79}}, "run_times": ["r²SCAN+rVV10 relaxation, perturbation theory with a field and Allen–Feldman sums in our DFT code (98 atoms): 754 s on 16 vCPUs (AMD EPYC)."]}